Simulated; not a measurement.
{"property": "formation energy and charge levels of a defect in a 2D semiconductor or insulator", "host": "monolayer WSe₂ (2H) under 2% biaxial tension", "formula": "WSe2", "defect": "N on a site of Se", "symbol": "N_Se", "series": ["Atoms on a site of Se, in monolayer WSe₂ under 2% biaxial tension, with what is put in changing", "N_Se in monolayer WSe₂, with the biaxial strain changing"], "method": "Plane-wave PAW DFT in our DFT code, on a free-standing monolayer that repeats only in its plane, with no symmetry and no vibrations. r²SCAN+rVV10 made 60 rough relaxations in a cell of 48 sites at one k-point, from different sites, remade bonds, random moves and net spins, and from the lowest neutral shapes among 120 relaxations in the learned potential PET-MAD and in another. r²SCAN+rVV10 relaxed the lowest few at each charge in the main cell of 108 sites at Γ, and HSE06, which has no dispersion here, relaxed the lowest few of those, and each charge's shape at the next. r²SCAN+rVV10 also tried HSE06's lowest. rev-vdW-DF2 relaxed only r²SCAN+rVV10's lowest, or failing that HSE06's. Each of these three functionals has its own lattice, which is strained and held. Forces were brought under 0.025 eV/Å. The charges from −2 to +2 were tried. The screened hybrid is a single point on HSE06's structure. It is r²SCAN with a share of exact exchange that follows the sheet's calculated screening, from 6% at short range to 100% at long range. Spin–orbit coupling is only in the values that name it, which are single points with any moment along the normal. Each listed charge's lowest state in the main cell was tested by our DFT code's search for lower electronic states. A charged cell is corrected to a lone defect by our own form of the dielectric-slab correction (after Komsa and others, Phys. Rev. X 4, 031044), with r²SCAN+rVV10's static polarisabilities and the far atoms' potentials.", "lab_check_and_known_error": "This kind missed its lab check for levels, sites and ionisation energies, and passed it for the type of doping. The levels were measured by tunnelling in Mo and W dichalcogenides on substrates, while these sheets are free, and are themselves uncertain by 0.1 to 0.35 eV. With spin–orbit shifts added, HSE06's one-electron levels missed 21 measured depths by 0.30 eV on average (14% of the gap, against a mark of 10%), mostly by being shallower, and ordered 87% of clearly different pairs rightly. Its charge transition levels missed 12 by 0.29 eV (15%), the screened hybrid's by 0.27 (14%), and both ordered only 55% rightly. HSE06 had the measured type of doping in 24 of 26 cases, and the site, shape or spin in 10 of 14, some of them measured on thicker crystals, and two hosts' ionisation energies missed by 3% on average. Before doubtful measurements were set aside those were 25 of 29, 10 of 15 and, for three hosts, 6%. No formation energy was checked against a measurement. In r²SCAN+rVV10, and mostly in Mo and W dichalcogenides, a cell about twice as large moved formation energies and levels by 0.02 eV on average (under 1% of the mean energy or gap), though a shallow carrier's can move by 0.2. In that functional VASP repeated 49 formation energies to 0.02 eV on average (0.7% of their mean size), and 99 levels to under 0.01 eV (0.3% of the gap). In 59 cases from across this kind, a search with three times the starts found an HSE06 state that was over 0.1 eV lower (4% of a typical gap) at 10 of 195 charges, by up to 0.85 eV, though at none in a Mo or W dichalcogenide.", "definitions": "A defect counts as named while its guests stay near their sites and no other atom leaves its own by most of a bond. Other defects of the same atoms, such as swaps, weren't searched in full. Charge transition levels are thermodynamic, between the lowest shapes and spins found at each charge, and include the weakly screened energy of charging a sheet in vacuum. Of the band gaps, only the screened hybrid's and G₀W₀'s have that energy too, so a level just beyond another method's edge (a negative depth) can be inside a free sheet's gap. The screened hybrid's depths can be a few tenths of an eV too large, as its gap is mostly wider than G₀W₀'s and lacks spin–orbit coupling. A substrate or a dielectric would narrow the gap, and make donors and acceptors shallower. A carrier spreads over the cell if its mean weight on the outer half of the atoms is over 60% of that on all. A charge that is only such a carrier isn't counted, and a method that doesn't hold a charge has no value for its levels. A defect that is positive at mid-gap acts as a donor, and one that is negative as an acceptor, while a neutral one may still be a deep trap. There two charges are given where a level lies within 0.1 eV, and a neutral defect's spread carrier counts as given up. The screening length is 2π times the in-plane polarisability. One-electron levels are Kohn–Sham eigenvalues above that method's valence band, aligned by the far atoms with no charge correction. They're among the ten bands on either side of the last filled one, less those that spread over the cell. Without spin or spin–orbit coupling each holds two electrons. HSE06's solid reservoirs have r²SCAN+rVV10's cells, which are scaled to its own minimum unless they hold layers, chains or molecules. In a limit that is rich in one of the host's elements, the monolayer sets the other's, and no further compound is considered. A method in which the monolayer is unstable against its elements has no such limits. Heights count from the bent sheet, and nearest atoms are in Å from the defect's middle, with z along the normal. Moments are Hirshfeld's. A small v is a vacancy.", "notes": ["At the charge +2, r²SCAN+rVV10 didn't hold a further hole at the defect.", "At the charge -2, r²SCAN+rVV10 didn't hold a further electron at the defect."], "host_values": {"lattice_constants_Å": {"HSE06": [3.353], "r²SCAN+rVV10": [3.365], "rev-vdW-DF2": [3.37]}, "bonds_in_HSE06_Å": {"W–Se": [2.54]}, "band_gap_eV": {"HSE06": 1.79, "screened hybrid": 2.29, "r²SCAN+rVV10": 1.46, "rev-vdW-DF2": 1.37, "r²SCAN+rVV10 with spin–orbit coupling": 1.17}, "valence_band_from_the_vacuum_eV": {"HSE06": -5.56, "screened hybrid": -5.84, "r²SCAN+rVV10": -5.44, "rev-vdW-DF2": -5.41, "r²SCAN+rVV10 with spin–orbit coupling": -5.17}, "static_screening_length_in_r²SCAN+rVV10_Å": 45.5, "formation_energy_eV_per_formula_unit": {"HSE06": -1.91, "r²SCAN+rVV10": -1.59, "rev-vdW-DF2": -1.45}}, "formation_energy_when_neutral_eV": {"from N₂ gas and solid Se (P3_121)": {"HSE06": 1.8, "r²SCAN+rVV10": 1.35, "rev-vdW-DF2": 1.21}, "on the two limits": "They are lower bounds, since a guest's own compounds with the host's elements may form first, which can raise them by several eV.", "W-rich, with N from N₂ gas": {"HSE06": 0.85, "r²SCAN+rVV10": 0.56, "rev-vdW-DF2": 0.48}, "Se-rich, with N from N₂ gas": {"HSE06": 1.8, "r²SCAN+rVV10": 1.35, "rev-vdW-DF2": 1.21}}, "charge_with_the_Fermi_level_at_mid_gap": {"HSE06": "0 or -1", "screened hybrid": "0 or -1", "r²SCAN+rVV10": "0 or -1", "rev-vdW-DF2": "0 or -1"}, "charges_stable_within_the_gap": {"HSE06": [0, -1], "screened hybrid": [1, 0, -1]}, "charge_transition_levels": [{"transition": "(+1/0)", "from_the_vacuum_eV": {"HSE06": -5.62, "screened hybrid": -5.62, "r²SCAN+rVV10": -5.54, "rev-vdW-DF2": -5.53, "r²SCAN+rVV10 with spin–orbit coupling": -5.5}, "above_the_valence_band_eV": {"HSE06": -0.06, "screened hybrid": 0.23, "r²SCAN+rVV10": -0.1, "rev-vdW-DF2": -0.13, "r²SCAN+rVV10 with spin–orbit coupling": -0.33}, "below_the_conduction_band_eV": {"HSE06": 1.85, "screened hybrid": 2.06, "r²SCAN+rVV10": 1.55, "rev-vdW-DF2": 1.5, "r²SCAN+rVV10 with spin–orbit coupling": 1.5}}, {"transition": "(0/-1)", "from_the_vacuum_eV": {"HSE06": -4.66, "screened hybrid": -4.67, "r²SCAN+rVV10": -4.64, "rev-vdW-DF2": -4.67, "r²SCAN+rVV10 with spin–orbit coupling": -4.62}, "above_the_valence_band_eV": {"HSE06": 0.9, "screened hybrid": 1.17, "r²SCAN+rVV10": 0.79, "rev-vdW-DF2": 0.73, "r²SCAN+rVV10 with spin–orbit coupling": 0.55}, "below_the_conduction_band_eV": {"HSE06": 0.89, "screened hybrid": 1.11, "r²SCAN+rVV10": 0.66, "rev-vdW-DF2": 0.64, "r²SCAN+rVV10 with spin–orbit coupling": 0.62}}], "agreement_of_the_methods": "HSE06, r²SCAN+rVV10 and rev-vdW-DF2 agree on the sign of the formation energy from the elements, and span 0.59 eV, or 33% of the largest. HSE06, screened hybrid, r²SCAN+rVV10 and rev-vdW-DF2 agree on its charge at mid-gap, though a level lies close to there. From the vacuum, the 4 functionals' (+1/0) levels span 0.09 eV, or 5% of HSE06's gap. From the vacuum, the 4 functionals' (0/-1) levels span 0.03 eV, or 2% of HSE06's gap.", "states": [{"charge": 1, "method": "HSE06", "net_spin_μB": 0, "structure": "One N lies 0.81 Å inwards from a site of Se, with 3 W at 1.98 Å.", "Bader_charges_e": ["N -1.29"], "one_electron_levels_in_the_gap_eV": {"HSE06": ["0.44: empty, 52% on W, 35% on Se, 13% on N"], "r²SCAN+rVV10 with spin–orbit coupling": ["0.03 (×2): empty"]}, "charge_correction_eV": 0.7, "nearest_atoms": ["N 0.00 0.00 0.76", "W 1.55 0.89 -0.10", "W 0.00 -1.79 -0.10", "W -1.55 0.89 -0.10", "Se 0.00 0.00 -1.96", "Se -1.64 2.84 1.57", "Se -3.28 0.00 1.57", "Se 1.64 -2.84 1.57", "Se 3.28 0.00 1.57", "Se 1.64 2.85 1.57", "Se -1.65 -2.84 1.57"]}, {"charge": 0, "method": "HSE06", "net_spin_μB": 1, "structure": "One N lies 0.76 Å inwards from a site of Se, with 3 W at 2.00 Å.", "largest_moments_μB": ["N 0.25", "W 0.08", "W 0.08", "W 0.07", "W 0.07", "W 0.07", "W 0.07"], "Bader_charges_e": ["N -1.29"], "one_electron_levels_in_the_gap_eV": {"HSE06": ["0.12: up, filled, 56% on W, 34% on Se, 10% on N", "0.75: down, empty, 48% on W, 35% on Se, 17% on N"], "r²SCAN+rVV10 with spin–orbit coupling": ["0.24: empty"]}, "nearest_atoms": ["N 0.00 0.00 0.81", "W 0.00 -1.78 -0.10", "W -1.55 0.89 -0.10", "W 1.55 0.89 -0.10", "Se 0.00 0.00 -1.95", "Se -1.64 2.83 1.57", "Se 1.63 -2.83 1.57", "Se 3.27 0.00 1.57", "Se 1.64 2.83 1.57", "Se -3.27 0.00 1.57", "Se -1.63 -2.83 1.57"]}, {"charge": -1, "method": "HSE06", "net_spin_μB": 0, "structure": "One N lies 0.71 Å inwards from a site of Se, with 3 W at 2.01 Å.", "Bader_charges_e": ["N -1.34"], "one_electron_levels_in_the_gap_eV": {"HSE06": ["0.40: filled, 52% on W, 34% on Se, 14% on N"], "r²SCAN+rVV10 with spin–orbit coupling": ["0.20 (×2): filled"]}, "charge_correction_eV": 0.73, "nearest_atoms": ["N 0.00 0.00 0.86", "W 0.00 -1.76 -0.10", "W 1.53 0.88 -0.10", "W -1.53 0.88 -0.10", "Se 0.00 0.00 -1.95", "Se -1.64 2.81 1.58", "Se 1.61 -2.83 1.58", "Se 3.25 0.02 1.58", "Se 1.64 2.81 1.58", "Se -3.25 0.01 1.58", "Se -1.61 -2.83 1.58"]}], "run_times": ["r²SCAN+rVV10 single point in our DFT code (48 atoms): 22 s on 4 vCPUs (AMD EPYC).", "r²SCAN+rVV10 rough relaxations of the search, up to eight in turn, in our DFT code, 14 runs (48 atoms): 37 to 3,870 s each on 4 vCPUs (AMD EPYC, Intel Xeon).", "relaxations with a learned potential, and not DFT (48 atoms): 5 s on one shared H100.", "relaxations with the learned potential PET-MAD, and not DFT (48 atoms): 99 s on 16 vCPUs (AMD EPYC).", "r²SCAN+rVV10 single point in our DFT code, 5 runs (108 atoms): 76 to 409 s each on 16 vCPUs (AMD EPYC, Intel Xeon).", "r²SCAN+rVV10 relaxation in our DFT code, 6 runs (108 atoms): 199 to 754 s each on 16 vCPUs (AMD EPYC, AMD EPYC 9755, Intel Xeon, Intel Xeon 6975P-C).", "HSE06 single point in our DFT code (108 atoms): 506 s on 16 vCPUs (AMD EPYC 9755).", "HSE06 relaxation in our DFT code, 3 runs (108 atoms): 305 to 811 s each on 16 vCPUs (AMD EPYC, AMD EPYC 9755).", "HSE06 search for a lower electronic state in our DFT code, 3 runs (108 atoms): 52 to 76 s each on one H100.", "r²SCAN+rVV10 search for a lower electronic state in our DFT code, 3 runs (108 atoms): 262 to 1,249 s each on 16 vCPUs (AMD EPYC, AMD EPYC 9755, Intel Xeon).", "screened hybrid single point in our DFT code (108 atoms): 36 s on one H100.", "screened hybrid single point with a search for a lower electronic state in our DFT code, 3 runs (108 atoms): 59 to 133 s each on one H100.", "rev-vdW-DF2 single point in our DFT code (108 atoms): 247 s on 16 vCPUs (Intel Xeon).", "rev-vdW-DF2 relaxation with a search for a lower electronic state in our DFT code, 3 runs (108 atoms): 101 to 751 s each on 16 vCPUs (Intel Xeon).", "r²SCAN+rVV10 spin–orbit single point in our DFT code (108 atoms): 15 s on one H100.", "r²SCAN+rVV10 spin–orbit single point with a search for a lower electronic state in our DFT code, 3 runs (108 atoms): 24 to 45 s each on one H100."]}